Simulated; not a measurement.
{"series": "H, at the dangling bond that H158 leaves in a stack of Si₃N₄ on the polar faces of Al₀.₂₅Ga₀.₇₅N, and in stacks of the same bonding, by the channel's share of Al", "what_changes": "the channel's share of Al", "about": "These values are gathered from the members' own records, and the series may have further members that aren't given here. A pair of members is compared in the methods that have both. The methods disagree on it if two put it in opposite orders, each by more than any stated margin, and it's otherwise too close to tell if one is within that margin. Signs are counted likewise. A percentage is null where the mean size is within the margin. Agreement between methods doesn't show that they're right.", "quantities": [{"quantity": "the binding energy against the free atoms or radicals, in eV, with the Fermi level at mid-gap in the material that each member names", "methods_and_checks": [{"for": ["0%: a dangling bond on N, backed by two Si and one Ga, with GaN"], "about": "Plane-wave PAW DFT, with waves that fade out about a cutoff of 510 eV and end at 561, the one k-point (¼, ¼, ¼) and 0.01 eV of Gaussian smearing. The meta-GGA r²SCAN and the screened hybrid HSE06 each relaxed all the atoms, at a fixed lattice. The learned potential PET-MAD proposed the forms. Each defect is in its lowest held charge, and a group such as OH is whole unless a note says otherwise. A layer's band edges are calculated apart, in the same functional on a k-mesh, and lined up by the potential at its inner atoms. They are the bulk material's, and lack a thin layer's confinement, though a monolayer's are those of the lone sheet. A crystal's have r²SCAN's shift from spin–orbit coupling, which nothing else has, and a glass's lie in the tails of its bands. Against 10 measured activation energies of H₂'s reaction with dangling bonds and of the H's loss, with zero-point terms, HSE06 was 0.35 eV off on average (16% of their size). That missed our marks, but beat predicting no change between like cases. The others' mean misses were: HISS 0.36 eV (17%), r²SCAN 0.39 eV (18%). At the Si and Ge of a channel, its barriers counted from H₂ in the gas were on average 0.33 eV too low (21%), and its energies to free an H atom 0.48 eV too high (18%). Some of the measured barriers count from H₂ dissolved in the oxide, which could move that first error by 0.1 eV (6%) either way. Those are all in Si, SiGe, SiC or SiO₂, and no other material's, passivant's or step's energy was checked. r²SCAN's anharmonic X–H stretches were on average 2.6% from 12 measured ones, some of them on free surfaces. That failed our check, as it did no better between like cases than predicting no change. Against 10 measured levels of dangling bonds at Si and SiC under SiO₂, HSE06 was 0.58 eV off on average (28% of the gap). That failed our check, as it did no better between like cases than predicting no change. On Si its +1/0 levels were on average 0.31 eV too low (28%), and its 0/−1 levels 0.13 eV too high (12%). On SiC those of a C adatom over a second-layer C, which may not be the measured centre, were 2.01 eV too high (62%). On the hollow site, which was tried afterwards, its +1/0 level was 0.43 eV too low (13%), and its 0/−1 level 0.92 eV too high (28%). Against 46 measured levels of main-group defects in bulk crystals, placed in the middle of such stacks' channels, HSE06 gave a value for 43, and was 0.13 eV off on average (7% of the gap). That missed our marks, but beat predicting no change between like cases. Against 24 measured levels of transition metals placed likewise, HSE06 was 0.18 eV off on average (13% of the gap). That passed our check. Against 9 measured levels in insulators, which are less surely assigned, HSE06 gave a value for 7, and was 0.54 eV off on average (8% of the insulator's calculated gap), mostly too low. That missed our marks, but beat predicting no change between like cases. Against 36 measured valence offsets at insulators, HSE06 was 0.73 eV off on average (36% of their size), mostly too low. That missed our marks, but beat predicting no change between like cases. HSE06's isotropic hyperfine couplings were a median of 22% from 9 measured ones. That missed our marks, but beat predicting no change between like cases. For Si₃N₄ on the polar faces of GaN, the HSE06 barrier for holes from amorphous Si₃N₄ into GaN, at its (0001) face, is 0.10 eV (23%) over the median of 4 laboratories' measurements, which span 1.6 eV. For Si₃N₄ on the polar faces of GaN, the HSE06 barrier for holes from GaN into amorphous Si₃N₄, at its (000-1) face, is 0.51 eV (11% of the latter layer's calculated gap) under the median of 2 laboratories' measurements. At the nitride's K centre (a dangling bond on Si with three N behind it), HSE06 had the neutral's spin on that Si, as measured, at 6 of 6 sites, and the measured negative U at 2 of 6 sites (with no value at 1). The mean of its two levels was 1.22 eV too low (27% of the gap). This is no independent check. "}, {"for": ["25%: a dangling bond on N, backed by two Si and one Ga, with Al₀.₂₅Ga₀.₇₅N"], "about": "Plane-wave PAW DFT, with waves that fade out about a cutoff of 510 eV and end at 561, the one k-point (¼, ¼, ¼) and 0.01 eV of Gaussian smearing. The meta-GGA r²SCAN and the screened hybrid HSE06 each relaxed all the atoms, at a fixed lattice. The learned potential PET-MAD proposed the forms. Each defect is in its lowest held charge, and a group such as OH is whole unless a note says otherwise. A layer's band edges are calculated apart, in the same functional on a k-mesh, and lined up by the potential at its inner atoms. They are the bulk material's, and lack a thin layer's confinement, though a monolayer's are those of the lone sheet. A crystal's have r²SCAN's shift from spin–orbit coupling, which nothing else has, and a glass's lie in the tails of its bands. Against 10 measured activation energies of H₂'s reaction with dangling bonds and of the H's loss, with zero-point terms, HSE06 was 0.35 eV off on average (16% of their size). That missed our marks, but beat predicting no change between like cases. The others' mean misses were: HISS 0.36 eV (17%), r²SCAN 0.39 eV (18%). At the Si and Ge of a channel, its barriers counted from H₂ in the gas were on average 0.33 eV too low (21%), and its energies to free an H atom 0.48 eV too high (18%). Some of the measured barriers count from H₂ dissolved in the oxide, which could move that first error by 0.1 eV (6%) either way. Those are all in Si, SiGe, SiC or SiO₂, and no other material's, passivant's or step's energy was checked. r²SCAN's anharmonic X–H stretches were on average 2.6% from 12 measured ones, some of them on free surfaces. That failed our check, as it did no better between like cases than predicting no change. Against 10 measured levels of dangling bonds at Si and SiC under SiO₂, HSE06 was 0.58 eV off on average (28% of the gap). That failed our check, as it did no better between like cases than predicting no change. On Si its +1/0 levels were on average 0.31 eV too low (28%), and its 0/−1 levels 0.13 eV too high (12%). On SiC those of a C adatom over a second-layer C, which may not be the measured centre, were 2.01 eV too high (62%). On the hollow site, which was tried afterwards, its +1/0 level was 0.43 eV too low (13%), and its 0/−1 level 0.92 eV too high (28%). Against 46 measured levels of main-group defects in bulk crystals, placed in the middle of such stacks' channels, HSE06 gave a value for 43, and was 0.13 eV off on average (7% of the gap). That missed our marks, but beat predicting no change between like cases. Against 24 measured levels of transition metals placed likewise, HSE06 was 0.18 eV off on average (13% of the gap). That passed our check. Against 9 measured levels in insulators, which are less surely assigned, HSE06 gave a value for 7, and was 0.54 eV off on average (8% of the insulator's calculated gap), mostly too low. That missed our marks, but beat predicting no change between like cases. Against 36 measured valence offsets at insulators, HSE06 was 0.73 eV off on average (36% of their size), mostly too low. That missed our marks, but beat predicting no change between like cases. HSE06's isotropic hyperfine couplings were a median of 22% from 9 measured ones. That missed our marks, but beat predicting no change between like cases. For Si₃N₄ on the polar faces of Al₀.₂₅Ga₀.₇₅N, the HSE06 barrier for holes from Al₀.₂₅Ga₀.₇₅N into amorphous Si₃N₄, at its (0001) face, is 0.83 eV (19% of the latter layer's calculated gap) under one laboratory's measurement. For Si₃N₄ on the polar faces of Al₀.₂₅Ga₀.₇₅N, the HSE06 barrier for electrons from Al₀.₂₅Ga₀.₇₅N into amorphous Si₃N₄, at its (0001) face, is 0.70 eV (94%) over one laboratory's measurement. At the nitride's K centre (a dangling bond on Si with three N behind it), HSE06 had the neutral's spin on that Si, as measured, at 6 of 6 sites, and the measured negative U at 2 of 6 sites (with no value at 1). The mean of its two levels was 1.22 eV too low (27% of the gap). This is no independent check. "}], "members": [{"member": "0%: a dangling bond on N, backed by two Si and one Ga, with GaN", "note": "At mid-gap HSE06 has the charge −1 when bare, and 0 with the passivant. ", "HSE06": 3.8, "HISS": 3.81, "r²SCAN": 3.66}, {"member": "25%: a dangling bond on N, backed by two Si and one Ga, with Al₀.₂₅Ga₀.₇₅N", "note": "At mid-gap HSE06 has the charge −1 when bare, and 0 with the passivant. With the passivant: In HSE06's charge +2 and +1 one of the stack's own H atoms has left its bond (Ga137–H160), which makes another defect. Its energy and levels include that reaction. ", "HSE06": 3.74, "HISS": 3.75, "r²SCAN": 3.58}], "agreement": {"margin": 0.05, "all methods": {"on_each_member's_sign": {"agree": 2, "disagree": 0}, "on_each_pair's_order": {"agree": 1, "disagree": 0}}, "HISS against HSE06": {"on_each_member's_sign": {"agree": 2, "disagree": 0}, "on_each_pair's_order": {"agree": 1, "disagree": 0}, "mean_difference": 0.01, "mean_absolute_difference_as_percent_of_the_mean_size": 0.3, "mean_absolute_difference_in_changes_between_members_as_percent_of_their_mean_size": 0.0}, "r²SCAN against HSE06": {"on_each_member's_sign": {"agree": 2, "disagree": 0}, "on_each_pair's_order": {"agree": 1, "disagree": 0}, "mean_difference": -0.15, "mean_absolute_difference_as_percent_of_the_mean_size": 4.0, "mean_absolute_difference_in_changes_between_members_as_percent_of_their_mean_size": 33.3}}}, {"quantity": "the energy that passivation takes up, in eV, with atoms exchanged with their elements and the Fermi level at mid-gap in the material that each member names", "methods_and_checks": [{"for": ["0%: a dangling bond on N, backed by two Si and one Ga, with GaN"], "about": "Plane-wave PAW DFT, with waves that fade out about a cutoff of 510 eV and end at 561, the one k-point (¼, ¼, ¼) and 0.01 eV of Gaussian smearing. The meta-GGA r²SCAN and the screened hybrid HSE06 each relaxed all the atoms, at a fixed lattice. The learned potential PET-MAD proposed the forms. Each defect is in its lowest held charge, and a group such as OH is whole unless a note says otherwise. A layer's band edges are calculated apart, in the same functional on a k-mesh, and lined up by the potential at its inner atoms. They are the bulk material's, and lack a thin layer's confinement, though a monolayer's are those of the lone sheet. A crystal's have r²SCAN's shift from spin–orbit coupling, which nothing else has, and a glass's lie in the tails of its bands. Against 10 measured activation energies of H₂'s reaction with dangling bonds and of the H's loss, with zero-point terms, HSE06 was 0.35 eV off on average (16% of their size). That missed our marks, but beat predicting no change between like cases. The others' mean misses were: HISS 0.36 eV (17%), r²SCAN 0.39 eV (18%). At the Si and Ge of a channel, its barriers counted from H₂ in the gas were on average 0.33 eV too low (21%), and its energies to free an H atom 0.48 eV too high (18%). Some of the measured barriers count from H₂ dissolved in the oxide, which could move that first error by 0.1 eV (6%) either way. Those are all in Si, SiGe, SiC or SiO₂, and no other material's, passivant's or step's energy was checked. r²SCAN's anharmonic X–H stretches were on average 2.6% from 12 measured ones, some of them on free surfaces. That failed our check, as it did no better between like cases than predicting no change. Against 10 measured levels of dangling bonds at Si and SiC under SiO₂, HSE06 was 0.58 eV off on average (28% of the gap). That failed our check, as it did no better between like cases than predicting no change. On Si its +1/0 levels were on average 0.31 eV too low (28%), and its 0/−1 levels 0.13 eV too high (12%). On SiC those of a C adatom over a second-layer C, which may not be the measured centre, were 2.01 eV too high (62%). On the hollow site, which was tried afterwards, its +1/0 level was 0.43 eV too low (13%), and its 0/−1 level 0.92 eV too high (28%). Against 46 measured levels of main-group defects in bulk crystals, placed in the middle of such stacks' channels, HSE06 gave a value for 43, and was 0.13 eV off on average (7% of the gap). That missed our marks, but beat predicting no change between like cases. Against 24 measured levels of transition metals placed likewise, HSE06 was 0.18 eV off on average (13% of the gap). That passed our check. Against 9 measured levels in insulators, which are less surely assigned, HSE06 gave a value for 7, and was 0.54 eV off on average (8% of the insulator's calculated gap), mostly too low. That missed our marks, but beat predicting no change between like cases. Against 36 measured valence offsets at insulators, HSE06 was 0.73 eV off on average (36% of their size), mostly too low. That missed our marks, but beat predicting no change between like cases. HSE06's isotropic hyperfine couplings were a median of 22% from 9 measured ones. That missed our marks, but beat predicting no change between like cases. For Si₃N₄ on the polar faces of GaN, the HSE06 barrier for holes from amorphous Si₃N₄ into GaN, at its (0001) face, is 0.10 eV (23%) over the median of 4 laboratories' measurements, which span 1.6 eV. For Si₃N₄ on the polar faces of GaN, the HSE06 barrier for holes from GaN into amorphous Si₃N₄, at its (000-1) face, is 0.51 eV (11% of the latter layer's calculated gap) under the median of 2 laboratories' measurements. At the nitride's K centre (a dangling bond on Si with three N behind it), HSE06 had the neutral's spin on that Si, as measured, at 6 of 6 sites, and the measured negative U at 2 of 6 sites (with no value at 1). The mean of its two levels was 1.22 eV too low (27% of the gap). This is no independent check. "}, {"for": ["25%: a dangling bond on N, backed by two Si and one Ga, with Al₀.₂₅Ga₀.₇₅N"], "about": "Plane-wave PAW DFT, with waves that fade out about a cutoff of 510 eV and end at 561, the one k-point (¼, ¼, ¼) and 0.01 eV of Gaussian smearing. The meta-GGA r²SCAN and the screened hybrid HSE06 each relaxed all the atoms, at a fixed lattice. The learned potential PET-MAD proposed the forms. Each defect is in its lowest held charge, and a group such as OH is whole unless a note says otherwise. A layer's band edges are calculated apart, in the same functional on a k-mesh, and lined up by the potential at its inner atoms. They are the bulk material's, and lack a thin layer's confinement, though a monolayer's are those of the lone sheet. A crystal's have r²SCAN's shift from spin–orbit coupling, which nothing else has, and a glass's lie in the tails of its bands. Against 10 measured activation energies of H₂'s reaction with dangling bonds and of the H's loss, with zero-point terms, HSE06 was 0.35 eV off on average (16% of their size). That missed our marks, but beat predicting no change between like cases. The others' mean misses were: HISS 0.36 eV (17%), r²SCAN 0.39 eV (18%). At the Si and Ge of a channel, its barriers counted from H₂ in the gas were on average 0.33 eV too low (21%), and its energies to free an H atom 0.48 eV too high (18%). Some of the measured barriers count from H₂ dissolved in the oxide, which could move that first error by 0.1 eV (6%) either way. Those are all in Si, SiGe, SiC or SiO₂, and no other material's, passivant's or step's energy was checked. r²SCAN's anharmonic X–H stretches were on average 2.6% from 12 measured ones, some of them on free surfaces. That failed our check, as it did no better between like cases than predicting no change. Against 10 measured levels of dangling bonds at Si and SiC under SiO₂, HSE06 was 0.58 eV off on average (28% of the gap). That failed our check, as it did no better between like cases than predicting no change. On Si its +1/0 levels were on average 0.31 eV too low (28%), and its 0/−1 levels 0.13 eV too high (12%). On SiC those of a C adatom over a second-layer C, which may not be the measured centre, were 2.01 eV too high (62%). On the hollow site, which was tried afterwards, its +1/0 level was 0.43 eV too low (13%), and its 0/−1 level 0.92 eV too high (28%). Against 46 measured levels of main-group defects in bulk crystals, placed in the middle of such stacks' channels, HSE06 gave a value for 43, and was 0.13 eV off on average (7% of the gap). That missed our marks, but beat predicting no change between like cases. Against 24 measured levels of transition metals placed likewise, HSE06 was 0.18 eV off on average (13% of the gap). That passed our check. Against 9 measured levels in insulators, which are less surely assigned, HSE06 gave a value for 7, and was 0.54 eV off on average (8% of the insulator's calculated gap), mostly too low. That missed our marks, but beat predicting no change between like cases. Against 36 measured valence offsets at insulators, HSE06 was 0.73 eV off on average (36% of their size), mostly too low. That missed our marks, but beat predicting no change between like cases. HSE06's isotropic hyperfine couplings were a median of 22% from 9 measured ones. That missed our marks, but beat predicting no change between like cases. For Si₃N₄ on the polar faces of Al₀.₂₅Ga₀.₇₅N, the HSE06 barrier for holes from Al₀.₂₅Ga₀.₇₅N into amorphous Si₃N₄, at its (0001) face, is 0.83 eV (19% of the latter layer's calculated gap) under one laboratory's measurement. For Si₃N₄ on the polar faces of Al₀.₂₅Ga₀.₇₅N, the HSE06 barrier for electrons from Al₀.₂₅Ga₀.₇₅N into amorphous Si₃N₄, at its (0001) face, is 0.70 eV (94%) over one laboratory's measurement. At the nitride's K centre (a dangling bond on Si with three N behind it), HSE06 had the neutral's spin on that Si, as measured, at 6 of 6 sites, and the measured negative U at 2 of 6 sites (with no value at 1). The mean of its two levels was 1.22 eV too low (27% of the gap). This is no independent check. "}], "members": [{"member": "0%: a dangling bond on N, backed by two Si and one Ga, with GaN", "note": "At mid-gap HSE06 has the charge −1 when bare, and 0 with the passivant. ", "HSE06": -1.54, "HISS": -1.55, "r²SCAN": -1.33}, {"member": "25%: a dangling bond on N, backed by two Si and one Ga, with Al₀.₂₅Ga₀.₇₅N", "note": "At mid-gap HSE06 has the charge −1 when bare, and 0 with the passivant. With the passivant: In HSE06's charge +2 and +1 one of the stack's own H atoms has left its bond (Ga137–H160), which makes another defect. Its energy and levels include that reaction. ", "HSE06": -1.47, "HISS": -1.49, "r²SCAN": -1.24}], "agreement": {"margin": 0.05, "all methods": {"on_each_member's_sign": {"agree": 2, "disagree": 0}, "on_each_pair's_order": {"agree": 1, "disagree": 0}}, "HISS against HSE06": {"on_each_member's_sign": {"agree": 2, "disagree": 0}, "on_each_pair's_order": {"agree": 1, "disagree": 0}, "mean_difference": -0.015, "mean_absolute_difference_as_percent_of_the_mean_size": 1.0, "mean_absolute_difference_in_changes_between_members_as_percent_of_their_mean_size": 14.3}, "r²SCAN against HSE06": {"on_each_member's_sign": {"agree": 2, "disagree": 0}, "on_each_pair's_order": {"agree": 1, "disagree": 0}, "mean_difference": 0.22, "mean_absolute_difference_as_percent_of_the_mean_size": 14.6, "mean_absolute_difference_in_changes_between_members_as_percent_of_their_mean_size": 28.6}}}]}